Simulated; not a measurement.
{"formula": "AcNiSb", "space_group": "P6_3/mmc", "property": "band gap", "method": {"name": "HSE06, without phonons or spin–orbit coupling, but for the values that name the coupling", "program": "dft", "known_error": "In our tests HSE06 closed several narrow gaps, of up to 0.3 eV, and an optical one of 0.75 eV. A zero can also be false where the real crystal has a lower symmetry."}, "caution": "The crystal's structure or ground state is in some doubt; see the notes after the results.", "values": {"band_gap_eV": 0.0, "band_gap_with_spin_orbit_eV": 0.0}, "structure": {"cell": {"a": 4.445, "c": 8.899}, "sites": [["Ac", "2a", 0, 0, 0], ["Ni", "2c", "1/3", "2/3", 0.25], ["Sb", "2d", "1/3", "2/3", 0.75]], "relaxed_in": "r²SCAN+rVV10", "starting_structure": "a calculated one from the Alexandria database"}, "ground_state": {"method": "r²SCAN+rVV10", "program": "dft", "energy_above_hull_meV_per_atom": 88, "band_gap_eV": 0.0, "band_gap_with_spin_orbit_eV": 0.0, "magnetic_order": "none"}, "notes_on_the_results": {"notes": ["When HSE06 is made self-consistent with spin–orbit coupling, there is still no gap.", "The remaining notes are on the crystal's structure and ground state.", "Only estimates put some other structures of this formula higher, so one may still be lower. They rest partly on a stored DFT result in the DFT code's r²SCAN, shifted by a fit to the scale of the DFT code's r²SCAN+rVV10, and partly on a structure that a learned potential relaxed, and DFT didn't."]}, "run_times": {"this_property": ["HSE06 single point with band energies (6 atoms, 108 k-points, bands at 1 k-point): 31 s on 16 vCPUs (Intel Xeon).", "r²SCAN+SOC single point with band energies (6 atoms, 256 k-points, with a search for the band edges over many further k-points): 84 s on 16 vCPUs (Intel Xeon).", "HSE06+SOC single point (6 atoms, 108 k-points): 76 min on 32 vCPUs (Intel Xeon).", "r²SCAN single point, 2 runs (6 atoms): 7 s (75 k-points) and 29 s (726 k-points) on 4 vCPUs (Intel Xeon).", "r²SCAN single point with band energies (6 atoms, 405 k-points, bands at 147 k-points): 36 s on 4 vCPUs (Intel Xeon).", "Together these used 41 vCPU-hours."]}}